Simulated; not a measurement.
{"series": "Capture at the (0/-1) level of Hf_Ga in β-Ga₂O₃, alone and with a neighbouring defect", "what_changes": "the neighbour", "about": "These values are gathered from the members' own records, and the series may have further members that aren't given here. A pair of members is compared in the methods that have both. The methods disagree on it if two put it in opposite orders, each by more than any stated margin, and it's otherwise too close to tell if one is within that margin. Signs are counted likewise. A percentage is null where the mean size is within the margin. Agreement between methods doesn't show that they're right.", "quantities": [{"quantity": "the level above the valence band, in eV", "methods_and_checks": ["DFT, in supercells of 120 to 224 sites, with the screened hybrid HSE06, r²SCAN with 1/ε∞ of exact exchange (DD-r²SCAN), the middle-range hybrid HISS and plain r²SCAN. Each has its own band edges and its own curves, along the line between the two charges' minima. A small v is a vacancy. HSE06's levels passed their lab check, missing 55 measured ones, mostly in Si, Ge and GaN, by 0.13 eV on average (10% of the gap), while HISS's and r²SCAN's failed it. HSE06's differences within a host missed by 0.14 eV, nearly their own mean size, its only three in oxides were about 0.4 eV too shallow, and no gate oxide or silicon nitride was checked."], "members": [{"member": "Hf_Ga–v_Ga", "note": "It lies on site 1 of Ga's 2 kinds (4 O at a mean 1.84 Å in the crystal) and site 1 of Ga's 2 kinds (4 O at a mean 1.84 Å in the crystal). -1 is never the stable charge. Its own record has further notes. In Hf_Ga–v_Ga(0), Hf has left its site. In Hf_Ga–v_Ga(-1), Hf has left its site.", "HSE06": 1.9, "DD-r²SCAN": 2.75, "HISS": 2.58, "r²SCAN": 1.03}, {"member": "Hf_Ga–Li_Ga", "note": "It lies on site 2 of Ga's 2 kinds (6 O at a mean 2.00 Å in the crystal) and site 2 of Ga's 2 kinds (6 O at a mean 2.00 Å in the crystal). Its own record has further notes.", "HSE06": 1.15, "DD-r²SCAN": 1.96, "HISS": 1.8, "r²SCAN": 0.42}, {"member": "C_O–Hf_Ga", "note": "It lies on site 2 of Ga's 2 kinds (6 O at a mean 2.00 Å in the crystal) and site 2 of O's 3 kinds (4 Ga at a mean 2.01 Å in the crystal). 0 is never the stable charge. Its own record has further notes.", "HSE06": 3.01, "DD-r²SCAN": 3.83, "HISS": 3.71, "r²SCAN": 2.24}, {"member": "Hf_Ga–O_i", "note": "It lies on site 2 of Ga's 2 kinds (6 O at a mean 2.00 Å in the crystal). 0 is never the stable charge. Its own record has further notes.", "HSE06": 2.2, "DD-r²SCAN": 2.9, "HISS": 2.73, "r²SCAN": 1.44}], "agreement": {"margin": 0.03, "all methods": {"on_each_member's_sign": {"agree": 4, "disagree": 0}, "on_each_pair's_order": {"agree": 6, "disagree": 0}}, "DD-r²SCAN against HSE06": {"on_each_member's_sign": {"agree": 4, "disagree": 0}, "on_each_pair's_order": {"agree": 6, "disagree": 0}, "mean_difference": 0.795, "mean_absolute_difference_as_percent_of_the_mean_size": 38.5, "mean_absolute_difference_in_changes_between_members_as_percent_of_their_mean_size": 7.8}, "HISS against HSE06": {"on_each_member's_sign": {"agree": 4, "disagree": 0}, "on_each_pair's_order": {"agree": 6, "disagree": 0}, "mean_difference": 0.64, "mean_absolute_difference_as_percent_of_the_mean_size": 31.0, "mean_absolute_difference_in_changes_between_members_as_percent_of_their_mean_size": 9.2}, "r²SCAN against HSE06": {"on_each_member's_sign": {"agree": 4, "disagree": 0}, "on_each_pair's_order": {"agree": 6, "disagree": 0}, "mean_difference": -0.782, "mean_absolute_difference_as_percent_of_the_mean_size": 37.9, "mean_absolute_difference_in_changes_between_members_as_percent_of_their_mean_size": 7.3}}}, {"quantity": "the mean of the two charges' relaxation energies, in eV", "methods_and_checks": ["DFT, in supercells of 120 to 224 sites, with the screened hybrid HSE06, r²SCAN with 1/ε∞ of exact exchange (DD-r²SCAN), the middle-range hybrid HISS and plain r²SCAN. Each has its own band edges and its own curves, along the line between the two charges' minima. A small v is a vacancy. These missed their lab check: 20 in HSE06, mostly in GaN, were too large by 0.17 eV on average (53% of their mean), as an offset and not a factor, though changes within a host were good to 28%."], "members": [{"member": "Hf_Ga–v_Ga", "note": "It lies on site 1 of Ga's 2 kinds (4 O at a mean 1.84 Å in the crystal) and site 1 of Ga's 2 kinds (4 O at a mean 1.84 Å in the crystal). -1 is never the stable charge. Its own record has further notes. In Hf_Ga–v_Ga(0), Hf has left its site. In Hf_Ga–v_Ga(-1), Hf has left its site. r²SCAN's rests on an extended curve.", "HSE06": 1.27, "DD-r²SCAN": 1.38, "HISS": 1.44, "r²SCAN": 0.9}, {"member": "Hf_Ga–Li_Ga", "note": "It lies on site 2 of Ga's 2 kinds (6 O at a mean 2.00 Å in the crystal) and site 2 of Ga's 2 kinds (6 O at a mean 2.00 Å in the crystal). Its own record has further notes. r²SCAN's rests on an extended curve.", "HSE06": 1.17, "DD-r²SCAN": 1.39, "HISS": 1.47, "r²SCAN": 0.59}, {"member": "C_O–Hf_Ga", "note": "It lies on site 2 of Ga's 2 kinds (6 O at a mean 2.00 Å in the crystal) and site 2 of O's 3 kinds (4 Ga at a mean 2.01 Å in the crystal). 0 is never the stable charge. Its own record has further notes.", "HSE06": 0.98, "DD-r²SCAN": 1.04, "HISS": 1.06, "r²SCAN": 0.92}, {"member": "Hf_Ga–O_i", "note": "It lies on site 2 of Ga's 2 kinds (6 O at a mean 2.00 Å in the crystal). 0 is never the stable charge. Its own record has further notes.", "HSE06": 1.63, "DD-r²SCAN": 1.71, "HISS": 1.78, "r²SCAN": 1.38}], "agreement": {"margin": 0.03, "all methods": {"on_each_member's_sign": {"agree": 4, "disagree": 0}, "on_each_pair's_order": {"agree": 3, "disagree": 1, "too_close_to_tell": 2}}, "DD-r²SCAN against HSE06": {"on_each_member's_sign": {"agree": 4, "disagree": 0}, "on_each_pair's_order": {"agree": 5, "disagree": 0, "too_close_to_tell": 1}, "mean_difference": 0.117, "mean_absolute_difference_as_percent_of_the_mean_size": 9.3, "mean_absolute_difference_in_changes_between_members_as_percent_of_their_mean_size": 24.9}, "HISS against HSE06": {"on_each_member's_sign": {"agree": 4, "disagree": 0}, "on_each_pair's_order": {"agree": 5, "disagree": 0, "too_close_to_tell": 1}, "mean_difference": 0.175, "mean_absolute_difference_as_percent_of_the_mean_size": 13.9, "mean_absolute_difference_in_changes_between_members_as_percent_of_their_mean_size": 33.2}, "r²SCAN against HSE06": {"on_each_member's_sign": {"agree": 4, "disagree": 0}, "on_each_pair's_order": {"agree": 4, "disagree": 1, "too_close_to_tell": 1}, "mean_difference": -0.315, "mean_absolute_difference_as_percent_of_the_mean_size": 25.0, "mean_absolute_difference_in_changes_between_members_as_percent_of_their_mean_size": 82.0}}}, {"quantity": "the classical barrier to capturing an electron, in eV, where the level is in the gap and the curves give one under 2.5", "methods_and_checks": ["DFT, in supercells of 120 to 224 sites, with the screened hybrid HSE06, r²SCAN with 1/ε∞ of exact exchange (DD-r²SCAN), the middle-range hybrid HISS and plain r²SCAN. Each has its own band edges and its own curves, along the line between the two charges' minima. A small v is a vacancy. These missed their lab check: half of 16 in HSE06 were 0.12 to 2.3 eV where the measured activation energy is under 0.09, so a high one doesn't show that the real capture is slow."], "members": [{"member": "Hf_Ga–v_Ga", "note": "It lies on site 1 of Ga's 2 kinds (4 O at a mean 1.84 Å in the crystal) and site 1 of Ga's 2 kinds (4 O at a mean 1.84 Å in the crystal). -1 is never the stable charge. Its own record has further notes. In Hf_Ga–v_Ga(0), Hf has left its site. In Hf_Ga–v_Ga(-1), Hf has left its site. HSE06's, DD-r²SCAN's and HISS's rest on an extended curve."}, {"member": "Hf_Ga–Li_Ga", "note": "It lies on site 2 of Ga's 2 kinds (6 O at a mean 2.00 Å in the crystal) and site 2 of Ga's 2 kinds (6 O at a mean 2.00 Å in the crystal). Its own record has further notes."}, {"member": "C_O–Hf_Ga", "note": "It lies on site 2 of Ga's 2 kinds (6 O at a mean 2.00 Å in the crystal) and site 2 of O's 3 kinds (4 Ga at a mean 2.01 Å in the crystal). 0 is never the stable charge. Its own record has further notes.", "HSE06": 0.01, "HISS": 0.09, "r²SCAN": 0.01}, {"member": "Hf_Ga–O_i", "note": "It lies on site 2 of Ga's 2 kinds (6 O at a mean 2.00 Å in the crystal). 0 is never the stable charge. Its own record has further notes.", "HSE06": 0.01, "DD-r²SCAN": 0.07, "HISS": 0.05, "r²SCAN": 0.0}]}, {"quantity": "the classical barrier to capturing a hole, in eV, where the level is in the gap and the curves give one under 2.5", "methods_and_checks": ["DFT, in supercells of 120 to 224 sites, with the screened hybrid HSE06, r²SCAN with 1/ε∞ of exact exchange (DD-r²SCAN), the middle-range hybrid HISS and plain r²SCAN. Each has its own band edges and its own curves, along the line between the two charges' minima. A small v is a vacancy. These missed their lab check: half of 16 in HSE06 were 0.12 to 2.3 eV where the measured activation energy is under 0.09, so a high one doesn't show that the real capture is slow."], "members": [{"member": "Hf_Ga–v_Ga", "note": "It lies on site 1 of Ga's 2 kinds (4 O at a mean 1.84 Å in the crystal) and site 1 of Ga's 2 kinds (4 O at a mean 1.84 Å in the crystal). -1 is never the stable charge. Its own record has further notes. In Hf_Ga–v_Ga(0), Hf has left its site. In Hf_Ga–v_Ga(-1), Hf has left its site. HSE06's, DD-r²SCAN's, HISS's and r²SCAN's rest on an extended curve.", "HSE06": 0.09, "r²SCAN": 0.0}, {"member": "Hf_Ga–Li_Ga", "note": "It lies on site 2 of Ga's 2 kinds (6 O at a mean 2.00 Å in the crystal) and site 2 of Ga's 2 kinds (6 O at a mean 2.00 Å in the crystal). Its own record has further notes. HSE06's, DD-r²SCAN's, HISS's and r²SCAN's rest on an extended curve.", "HSE06": 0.0, "HISS": 0.03, "r²SCAN": 0.0}, {"member": "C_O–Hf_Ga", "note": "It lies on site 2 of Ga's 2 kinds (6 O at a mean 2.00 Å in the crystal) and site 2 of O's 3 kinds (4 Ga at a mean 2.01 Å in the crystal). 0 is never the stable charge. Its own record has further notes."}, {"member": "Hf_Ga–O_i", "note": "It lies on site 2 of Ga's 2 kinds (6 O at a mean 2.00 Å in the crystal). 0 is never the stable charge. Its own record has further notes. HSE06's, DD-r²SCAN's, HISS's and r²SCAN's rest on an extended curve.", "r²SCAN": 0.01}]}]}